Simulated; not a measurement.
{"series": "CH3* → CH2* + H* on NiSi₂(111)", "what_changes": "the layer that covers the face", "about": "These values are gathered from the members' own records, and the series may have further members that aren't given here. A pair of members is compared in the methods that have both. The methods disagree on it if two put it in opposite orders, each by more than any stated margin, and it's otherwise too close to tell if one is within that margin. Signs are counted likewise. A percentage is null where the mean size is within the margin. Agreement between methods doesn't show that they're right.", "quantities": [{"quantity": "the top above the reactants, in eV", "methods_and_checks": ["Plane-wave PAW DFT. rev-vdW-DF2 made the structures and vibrations, from starts that learned potentials proposed, and r²SCAN+rVV10, optB88-vdW and RPBE are single points on those structures. optB88-vdW is close kin to rev-vdW-DF2, so their agreement shows little. RPBE has no dispersion, so it binds large fragments too weakly, to the slab and to each other. A star marks what is adsorbed. Energies are electronic, with no zero-point energy unless they say so. PET-MAD ran with D3 dispersion. A covered cell keeps its whole layer, and no barrier to getting through that is counted. Against 15 barriers of small molecules on Ru, Rh, Ir and NiAl, derived from measurements (three are those of functionals that match molecular beams, one of them RPBE), the mean absolute error was 0.41 eV (46% of the mean size) in rev-vdW-DF2, 0.50 (55%) in r²SCAN+rVV10, 0.35 (39%) in optB88-vdW and 0.16 (18%) in RPBE. On average rev-vdW-DF2 put the 7 from the gas 0.56 eV (77%) too low, the 5 splittings on the surface 0.29 eV (31%) too low and the 3 recombinations 0.28 eV (22%) too high. In rev-vdW-DF2, 29 differences between them of over 0.2 eV (0.87 on average) were 58% off, and 86% had the right sign. So rev-vdW-DF2 missed our pass mark (0.2 eV and 25%, with differences under 50% off and 85% right in sign). RPBE met it. Trends between faces are barely tested. No measured case had a halogen, a precursor or a large ligand, or was on Mo or a silicide. That check is of clean faces. Among spectators only two values were checked, water's binding among O on Ru and CO's barrier to burning among O on Rh (with 0.44 of a layer, against the measured 0.5), and the mean absolute error was 0.18 eV (20% of the mean size) in rev-vdW-DF2, 0.33 (37%) in r²SCAN+rVV10, 0.18 (21%) in optB88-vdW and 0.27 (30%) in RPBE. These are too few for a pass."], "members": [{"member": "none", "rev-vdW-DF2": 1.88, "r²SCAN+rVV10": 2.01, "optB88-vdW": 1.93, "RPBE": 2.03}, {"member": "CH3*, 4 in the cell, or 3.5 a nm²", "rev-vdW-DF2": 1.65, "r²SCAN+rVV10": 1.67, "optB88-vdW": 1.74, "RPBE": 1.83}, {"member": "CH3*, 6 in the cell, or 5.2 a nm²", "rev-vdW-DF2": 1.62, "r²SCAN+rVV10": 1.64, "optB88-vdW": 1.72, "RPBE": 1.77}, {"member": "Si*, 18 in the cell, or 15.6 a nm²", "note": "Its own record lists doubts. ", "r²SCAN+rVV10": 2.77, "optB88-vdW": 2.55, "RPBE": 2.71}]}]}